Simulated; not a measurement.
{"formula": "ZnS", "space_group": "P6_3mc", "property": "relaxed structure and formation energy", "method": {"name": "r²SCAN", "program": "dft", "known_error": "On compounds other than oxides and halides in our tests, it missed measured formation enthalpies by 0.06 eV per atom and volumes by 1.6% on average. Its competing phases and elements may have used one too. Put on one zero, their energies agreed within 0.13 meV per atom in nine of ten, but about one magnetic run in fifty ended in another state."}, "notes": ["A learned potential took the relaxation's first steps, and DFT finished it. No distortion of lower symmetry was looked for, except any that an order of spins or orbitals brings, so the crystal may be unstable against one.", "The hull is built from a list of measured and predicted phases of these elements, in the same method. Most of those were relaxed by a learned potential and then loosely by DFT, which in a few left the potential's cell as it was.", "A label such as Zn1 counts that element's sites, in the structure's order.", "The formation energy is relative to hcp Zn and orthorhombic S₈.", "The relaxed crystal is itself among the listed phases, one from the Materials Project.", "The gap in r²SCAN is typically 20 to 30% too narrow, by our tests."], "values": {"formation_energy_eV_per_atom": -0.981, "energy_above_hull_meV_per_atom": 0, "cohesive_energy_eV_per_atom": 3.19, "band_gap_eV": 2.71, "gap_is_direct": true, "least_direct_gap_eV": 2.71, "density_g_per_cm3": 4.13, "volume_Å3_per_atom": 19.57, "magnetic_order": "none", "dimensions_of_bonding": 3, "is_polar": true, "nearest_neighbours_Å": {"Zn–S": 2.33}, "neighbours": {"Zn1, Zn2, Zn3, Zn4, Zn5, Zn6 and Zn7": "4 S at 2.33 to 2.34 Å [ZnS₄ tetrahedron]", "S1, S2, S3, S4, S5, S6 and S7": "4 Zn at 2.33 to 2.34 Å"}, "shortest_distances_of_other_pairs_Å": {"Zn–Zn": 3.81}, "lowest_mixture_of_other_formulas": [{"formula": "ZnS2", "space_group": "Pa-3", "share_of_atoms": 0.75, "formation_energy_eV_per_atom": -0.51, "structure_is_from": "the Materials Project"}, {"formula": "Zn", "share_of_atoms": 0.25}], "energy_above_that_mixture_meV_per_atom": -599}, "measured": ["Measured on ZnS (sphalerite, F-43m): band gap 3.6 eV (at Γ).", "Measured on ZnS (sphalerite, F-43m): band gap 3.6 eV.", "Measured on ZnS (phase not stated): band gap 3.68 eV (300 K).", "Measured on ZnS (sphalerite, F-43m): band gap 3.67 eV.", "Measured on ZnS (zinc-blende, F-43m): band gap 3.67 eV (298 K, direct, optical absorption).", "Measured on ZnS (zinc blende, F-43m): cohesive energy 3.16 eV per atom.", "Measured on ZnS (phase not stated): cohesive energy 3.18 eV per atom (bulk 3D crystal).", "Measured on ZnS (phase not stated): cohesive energy 615.51 kJ/mol, or 3.1897 eV per atom (enthalpy of atomisation at 298.15 K).", "Measured on ZnS (phase not stated): density 4.079 g/cm³ (300 K).", "Measured on ZnS (phase not stated): density 4.11 g/cm³.", "Measured on ZnS (phase not stated): density 4 g/cm³ (powder, typical pigment grade).", "Measured on ZnS (phase not stated): formation enthalpy -205.98 kJ/mol, or -1.0674 eV/atom (298.15 K).", "Measured on ZnS (phase not stated): formation enthalpy -48.5 kcal/mol (298 K).", "Measured on ZnS (F-43m): formation enthalpy -206 kJ/mol (298 K, thermochemical tables).", "Measured on ZnS (8-layer polytype, P63mc): volume 19.71 Å³/atom (diffraction).", "Measured on ZnS (16-layer polytype, P63mc): volume 19.78 Å³/atom (diffraction).", "Measured on ZnS (4-layer polytype, P63mc): volume 19.81 Å³/atom (diffraction)."], "structure": {"cell": {"a": 3.81, "c": 43.577}, "sites": [["Zn", "2a", 0, 0, 0], ["Zn", "2a", 0, 0, 0.2142], ["Zn", "2b", "1/3", "2/3", 0.0714], ["Zn", "2b", "1/3", "2/3", 0.2856], ["Zn", "2b", "1/3", "2/3", 0.4286], ["Zn", "2b", "1/3", "2/3", 0.6428], ["Zn", "2b", "1/3", "2/3", 0.8571], ["S", "2a", 0, 0, 0.0535], ["S", "2a", 0, 0, 0.2677], ["S", "2b", "1/3", "2/3", 0.1249], ["S", "2b", "1/3", "2/3", 0.3391], ["S", "2b", "1/3", "2/3", 0.4821], ["S", "2b", "1/3", "2/3", 0.6963], ["S", "2b", "1/3", "2/3", 0.9107]], "relaxed_in": "r²SCAN", "before_relaxation": {"source": "a calculated one from the Materials Project", "space_group": "P6_3mc", "cell": {"a": 3.807, "c": 43.596}, "sites": [["Zn", "2a", 0, 0, 0], ["Zn", "2a", 0, 0, 0.2143], ["Zn", "2b", "1/3", "2/3", 0.0714], ["Zn", "2b", "1/3", "2/3", 0.2857], ["Zn", "2b", "1/3", "2/3", 0.4286], ["Zn", "2b", "1/3", "2/3", 0.6429], ["Zn", "2b", "1/3", "2/3", 0.8571], ["S", "2a", 0, 0, 0.0535], ["S", "2a", 0, 0, 0.2678], ["S", "2b", "1/3", "2/3", 0.125], ["S", "2b", "1/3", "2/3", 0.3392], ["S", "2b", "1/3", "2/3", 0.4821], ["S", "2b", "1/3", "2/3", 0.6964], ["S", "2b", "1/3", "2/3", 0.9107]]}}, "notes_on_the_results": {"notes": ["Through its 4 S, each Zn shares corners with 12 Zn (Zn–S–Zn 109 to 110°).", "Another structure of this formula, a measured one (COD 9000107) in space group F-43m, is level with the crystal, and has nearly the same volume.", "No moments survive from a start with parallel spins.", "The band gap is direct, at Γ."]}, "run_times": {"relaxation_and_ground_state": ["The learned potential PET-MAD, first guess at the structure, which DFT may not use (28 atoms): 15 s on 4 vCPUs (Intel Xeon).", "r²SCAN single point, 2 runs (28 atoms): 24 s (100 k-points) and 39 s (36 k-points, spin-polarised) on 4 vCPUs (AMD EPYC).", "r²SCAN relaxation (28 atoms, 36 k-points, 4 steps): 13 s on 16 vCPUs (AMD EPYC).", "r²SCAN single point with band energies (28 atoms, 36 k-points, bands at 28 k-points): 19 s on 16 vCPUs (AMD EPYC).", "r²SCAN single point with band energies (28 atoms, 36 k-points, bands at 3 k-points): 17 s on 4 vCPUs (AMD EPYC).", "Together these used 15 vCPU-minutes."]}}